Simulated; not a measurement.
{"formula": "Na2LiPuCl6", "space_group": "R3", "property": "effective masses", "method": {"name": "r²SCAN+rVV10 without spin–orbit coupling or phonons, as the bare bands' conductivity masses, averaged over each edge's carriers at 300 K", "program": "The DFT code and BoltzTraP2 26.3.1"}, "notes": ["A carrier's mass is the harmonic mean over directions.", "The distance to the next band is the least at one k-point, among the states within 0.1 eV of the edge.", "The masses are averaged over magnetic domains.", "A density-of-states mass is that of one band with both spins which would hold as many carriers.", "The moments are held in their order, which a real crystal may have lost at 300 K. Another order, even of nearly the same energy, can halve or double a heavy mass.", "Values are capped at 50 mₑ. A heavier mass is only rough, and the interpolation's noise can make it far too light.", "In reality an actinide's 5f bands are much changed by spin–orbit coupling and by correlation, which are left out, so the figures for any edge that is made of them are only a rough guide.", "Coordinates of k are in the reciprocal axes of the conventional cell.", "The remaining notes are on the crystal's structure and ground state.", "A partly filled 5f shell has several states in r²SCAN, and a calculation can end in one that is up to 0.1 eV per atom above the lowest, with another gap and another ranking of the magnetic orders.", "r²SCAN puts the filled 5f levels of plutonium too high and the empty ones too low, so the real gap may be much wider than r²SCAN's, as it was by 1.5 to 2 eV in our tests of three dioxides.", "With spin–orbit coupling a gap in r²SCAN+rVV10 is usually too narrow, so it needn't be nearer the real one than the gap without.", "r²SCAN+rVV10 can choose the wrong magnetic order, or give one to a crystal that really has none."], "caution": "Some of these results are doubtful; see the notes after them.", "structure": {"cell": {"a": 6.827, "c": 18.342}, "sites": [["Na", "3a", 0, 0, 0], ["Na", "3a", 0, 0, 0.4979], ["Li", "3a", 0, 0, 0.2022], ["Pu", "3a", 0, 0, 0.6974], ["Cl", "9b", 0.0348, 0.6929, 0.2698], ["Cl", "9b", 0.0436, 0.3581, 0.7737]], "relaxed_in": "r²SCAN+rVV10", "starting_structure": "a calculated one from the Alexandria database"}, "values": {"electron_mass_mₑ": "over 50", "electron_masses_by_direction_mₑ": {"in the ab plane": "over 50", "along c": "over 50"}, "electron_density_of_states_mass_mₑ": 21, "effective_density_of_conduction_states_at_300_K_per_cm3": 2.4e+21, "conduction_bottom_at": "zone-boundary point k = (0.5, 0, 0.5)", "distance_to_the_next_conduction_band_of_its_spin_eV": 0.01, "distance_to_the_conduction_bottom_of_the_other_spin_eV": 1.64, "hole_mass_mₑ": "over 50", "hole_masses_by_direction_mₑ": {"in the ab plane": "over 50", "along c": "over 50"}, "hole_density_of_states_mass_mₑ": 28, "effective_density_of_valence_states_at_300_K_per_cm3": 3.7e+21, "valence_top_at": "zone-boundary point k = (0.5, 0, 0.5)", "distance_to_the_next_valence_band_of_its_spin_eV": 0.23, "distance_to_the_valence_top_of_the_other_spin_eV": 2.55}, "ground_state": {"method": "r²SCAN+rVV10", "program": "dft", "energy_above_hull_meV_per_atom": 47, "magnetic_order": "ferromagnetic", "kind_of_order_is_decided_in_this_method": false}, "notes_on_the_results": {"notes": ["Electrons, whose edge lies at the zone-boundary point k = (0.5, 0, 0.5): 96 mₑ in the ab plane and 53 along c, with a harmonic mean of 75. Their density-of-states mass, that of one band with both spins which would hold as many carriers as all their valleys do, is 21.1 mₑ. At the edge's own wavevector, the next band of its spin lies 0.04 eV higher. Among the states within 0.1 eV of the edge, that vertical distance falls to about 0.01 eV. The other spin's edge lies about 1.64 eV higher.", "Holes, whose edge lies at the zone-boundary point k = (0.5, 0, 0.5): 7800 mₑ in the ab plane and 49000 along c, with a harmonic mean of 11000. Their density-of-states mass, that of one band with both spins which would hold as many carriers as all their valleys do, is 27.7 mₑ. At the edge's own wavevector, the next band of its spin lies 0.23 eV lower. Among the states within 0.1 eV of the edge, that vertical distance is no smaller. The other spin's edge lies about 2.55 eV lower.", "The gap of these bands, 1.14 eV, is well under HSE06's, 3.70, so their edges may be other states than the real ones, or have other shapes.", "The remaining notes are on the crystal's structure and ground state.", "The ground state's moments on plutonium are the spins alone, without the orbital moments that spin–orbit coupling brings. The real moments on plutonium, and their order, may be quite different, or they may vanish.", "The magnetic order is undecided, since the lowest states are too close to rank with confidence.", "A distortion to a lower symmetry strains the crystal by up to 0.2% and shifts atoms by up to 0.02 Å, which is averaged out in the structure that is given."], "on_the_method": {"known_error": "We have no test on magnets or on bands as narrow as its electrons' and holes', whose masses depend strongly on the functional, and whose real carriers often hop as small polarons."}}, "run_times": {"this_property": ["r²SCAN+rVV10 single point with band energies, 4 runs (10 atoms, 180 k-points, spin-polarised): from 4.2 min (bands at 112 k-points) to 5.3 min (bands at 36 k-points) on 16 vCPUs (Intel Xeon), summing to 19 min.", "BoltzTraP2, band interpolation and Boltzmann transport (10 atoms, 5 bands, 112 irreducible k-points): 5 s on 4 vCPUs (AMD EPYC).", "Together these used 5.0 vCPU-hours."]}}